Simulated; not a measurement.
{"formula": "Sc2WO6", "space_group": "P4_2/mnm", "property": "point defect", "of": {"defect": "Zr on Sc's site"}, "method": {"name": "r²SCAN supercell at one k-point, searched from several starting structures in PBEsol, relaxed in VASP, given its energies by single points in our DFT code, corrected for its size, and set against HSE06's band edges", "program": "VASP 6.6.1 for the supercells' structures, with our DFT code for their energies, our DFT code for the band edges and the permittivity, and pydefect 0.10.1 for the correction", "known_error": "Twenty donors' levels were 0.15 eV from measured ones on average, but the seven deeper than 0.1 eV were 0.4 off and the worst 1.4; formation energies were 0.5 eV off for Schottky and Frenkel pairs, nearly all in halides, and a like calculation of neutral oxygen vacancies was 0.8 eV off. All those tests but the oxygen vacancies' had VASP's energies for the supercells, and not our DFT code's. The cells weren't relaxed again in our DFT code, which would usually change the energies only slightly. A capture's relaxation and emission peak are more sensitive to that."}, "notes": ["Charges from +1 to −1 were calculated, in a supercell of 72 atoms whose images lie 9.5 Å apart. There, at one mean-value k-point, away from Γ, VASP relaxed ten defect structures with PBEsol, and then, with r²SCAN, the best at each charge that the defect held. A relaxation stops, often at its first step in the second functional, once it is predicted to gain under 4 meV more in the first or 8 meV in the second, and that gain is counted. One that runs out of steps may have up to 50 meV left. The size correction (after Kumagai and Oba) uses a static permittivity of 34.", "Only the nearest neighbours are listed, so longer bonds may be left out. In such a compound of W, HSE06's gap may be too wide as well as too narrow, and the levels' depths err with it. The edges' error also passes into the formation energies of charged states, and of those with a shallow or localised carrier.", "The remaining notes are on the crystal's structure and ground state.", "The gap in r²SCAN is typically 20 to 30% too narrow, by our tests.", "With spin–orbit coupling a gap in r²SCAN is usually too narrow, so it needn't be nearer the real one than the gap without."], "caution": "Some of these results are doubtful; see the notes after them.", "structure": {"cell": {"a": 4.755, "c": 9.333}, "sites": [["Sc", "4e", 0, 0, 0.3336], ["W", "2a", 0, 0, 0], ["O", "4f", 0.2875, 0.2875, 0], ["O", "8j", 0.3102, 0.3102, 0.347]], "relaxed_in": "r²SCAN", "starting_structure": "a calculated one from the Alexandria database"}, "values": {"host_band_gap_eV": 3.93, "stable_charges": [1, 0], "further_charges_may_be_stable": true, "transition_levels": [{"charges": "+1/0", "above_valence_band_eV": 3.19, "below_conduction_band_eV": 0.74, "kind": "electron localised at the defect"}], "formation_energy_with_fermi_level_at_valence_band_top_eV": {"+1": -2.65, "0": 0.54}, "formation_energy_with_fermi_level_in_mid_gap_eV": -0.69, "growth_for_these_energies": {"favours_the_defect": "most", "chemical_potentials_from_elements_at_0_K_eV": {"Zr": -5.43, "Sc": -5.37}, "in_equilibrium_with": ["solid Sc₆WO₁₂ from Alexandria", "solid W₁₇O₄₇ from the Materials Project", "solid ZrO₂ from the Materials Project"]}, "unpaired_electrons": {"+1": 0, "0": 1}, "capture_of_a_carrier": {"charge_before": 0, "captures": "hole", "zero_phonon_line_eV": 3.19, "relaxation_energy_eV": 0.87, "mean_phonon_energy_meV": 88, "huang_rhys_factor": 9.9, "classical_barrier_to_nonradiative_capture_eV": 1.56, "emission_peak_if_radiative_eV": 2.32, "emission_width_at_300_K_eV": 0.67}}, "ground_state": {"method": "r²SCAN", "program": "our DFT code", "energy_above_hull_meV_per_atom": 9, "magnetic_order": "none"}, "notes_on_the_results": {"notes": ["Aligned by the mean electrostatic potential, HSE06's valence-band top lies 0.66 eV below r²SCAN's, and its conduction-band bottom 0.45 eV above r²SCAN's, whose gap is 2.81 eV with the supercell's settings. These values leave out spin–orbit coupling, which narrows the ground state's gap by 0.10 eV. Unless it is said below, a deep level stays put while those edges move, so its depth changes by that edge's shift.", "The formation energies and levels are from single points in our DFT code with r²SCAN, at the same k-point, on the structures that VASP relaxed: the perfect cell's and the defect's at charges of +1 and 0, and also as the trapped electron distorts it. The elements' energies are our DFT code's too, as the chemical potentials are. The structures, the spins, the orbitals that decide which states count and the relaxation that follows a capture are VASP's. So are r²SCAN's own gap and band edges above, and the energy by which the perfect crystal traps a carrier, which therefore compares only roughly with the energies here.", "At the level (+1/0) the electron is localised on a single W (one with 6 O neighbours). Its energy is taken from the orbital that it fills, in the distorted cell with that orbital empty, since r²SCAN would spread it out, and moves with the conduction-band bottom from r²SCAN to HSE06. It isn't known whether the defect can turn negative, since no starting structure put a second electron into the first one's distortion.", "At a charge of +1, it has 6 O at 2.07 to 2.12 Å, where Sc had 6 O at 2.10 Å. At a charge of 0 the defect has the localised electron. 70% of its orbital is on one W. The W's 6 bonds to O, of 1.89 to 1.96 Å, lengthen by between 0.00 and 0.08 Å.", "At a charge of 0 the defect can capture a hole from the valence-band top, which frees 3.19 eV. The atoms then move, by 1.0 amu^½ Å in mass-weighted distance, and give 0.87 eV to phonons, so the emission peaks at 2.32 eV. Of that relaxation, 0.30 eV is the correction for the cell's size, mostly for the ions' polarisation beyond it. The motion and its forces are only those within the cell. By the forces that set off that motion, the phonons' mean energy is 88 meV, and so the Huang–Rhys factor is 9.9. That makes the band 0.65 eV wide at half its height in the cold, and 0.67 eV at 300 K. The two states' parabolas cross 1.6 eV up, which is the classical barrier to capture without light. Any error in HSE06's gap passes into these energies. Stiff modes rule the phonons' mean energy, so the Huang–Rhys factor is a lower bound. This isn't the light of a transition within Zr's own d or f shells, which wasn't calculated. The hole is taken from its band's edge, though by this method it first traps itself in this crystal, by 0.43 eV, which would lower the zero-phonon line by as much. In our tests in GaN, this method's emission peaks were 0.15 to 0.9 eV too low.", "Where Zr has a partly filled d or f shell, its levels are less sure, since r²SCAN misplaces such a shell. At a charge of −1 the extra electrons spread widely from each of the search's usual starting structures that settled in PBEsol, whose conduction band lies too low. So four distorted starting structures were relaxed again at a k-point where that band lies 0.13 eV higher. None gave a settled structure with those electrons localised in the gap. A DX centre isn't ruled out.", "By this method an electron also traps itself in the perfect crystal, by 0.53 eV, so no more than the rest of its depth binds it to the defect.", "O₂ is taken as no richer than at 1000 K and 1 bar, and all else is at 0 K. With the Fermi level less than 2.65 eV above the valence-band top its energy is below zero, so it would form until it had pushed the Fermi level back.", "The remaining notes are on the crystal's structure and ground state.", "The crystal lies 9 meV per atom above another structure of this formula, one built by analogy with a form of Sc₂TeO₆, in space group P321."]}, "run_times": {"this_property": ["Our DFT code, r²SCAN single point, 5 runs: from 6 s (18 atoms, 75 k-points) to 51 s (72 atoms, 1 k-point) on 4 vCPUs, summing to 2.2 min.", "Our DFT code, HSE06 single point with band energies (18 atoms, 75 k-points, bands at 3 k-points): 92 s on 16 vCPUs (AMD EPYC).", "Our DFT code, r²SCAN single point with band energies (18 atoms, 108 k-points, bands at 4 k-points): 9 s on 4 vCPUs (AMD EPYC).", "Our DFT code, r²SCAN DFPT Γ-point phonons, permittivity and Born charges with their ground state (18 atoms, 64 k-points, further k-points of its own for the field's response): 36 s on 16 vCPUs (AMD EPYC).", "pydefect, finite-size charge corrections, 18 runs: 2 to 4 s each on 4 vCPUs (AMD EPYC), summing to 58 s.", "Our DFT code, r²SCAN single point with band energies (18 atoms, 108 k-points, bands at 14 k-points): 34 s on 4 vCPUs (Intel Xeon).", "Its runs, timed or not, include those on the perfect crystal, and any on an element, but not those behind its hull of competing phases."]}}